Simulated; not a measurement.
{"formula": "Ti6IrSn", "space_group": "Amm2", "property": "Bader charges", "method": {"name": "r²SCAN, with Bader's analysis of the density", "program": "our DFT code", "known_error": "In our tests on over 100 crystals, our DFT code's and VASP's mean charges of an element differed by 0.01 e in the median, and by about 0.3 e at most, in perchlorates, where our DFT code's match a calculation with all the electrons."}, "notes": ["Sites are numbered by element in the order of the structure's list, and are given only where an element's atoms differ by 0.05 e or more.", "A Bader charge is not an oxidation state: in a salt it's usually smaller, and in an alloy it also counts how the atoms share the space.", "Our own script averages the atoms' charges, and gives any maximum of the density on a bond between two like atoms of a non-metal or metalloid to those atoms.", "Electrons between the atoms, as in an electride, count as an atom's unless the density has a maximum there.", "The values leave out spin–orbit coupling.", "The remaining notes are on the crystal's structure and ground state.", "r²SCAN can give a metal moments that are too large, or that the real one lacks, and can choose the wrong order."], "caution": "The crystal's structure or ground state is in some doubt; see the notes after the results.", "structure": {"cell": {"a": 4.621, "b": 6.278, "c": 9.416}, "sites": [["Ti", "2a", 0, 0, 0], ["Ti", "2b", 0.5, 0, 0.2357], ["Ti", "4d", 0, 0.2482, 0.2361], ["Ti", "4e", 0.5, 0.2172, 0.5127], ["Ir", "2a", 0, 0, 0.4607], ["Sn", "2b", 0.5, 0, 0.7823]], "relaxed_in": "r²SCAN", "starting_structure": "a calculated one from the Alexandria database"}, "values": {"mean_charges_e": {"Ti": 0.77, "Ir": -2.88, "Sn": -1.71}, "charges_of_unlike_sites_e": {"Ti1": 0.69, "Ti2": 0.42, "Ti3": 0.78, "Ti4": 0.96}, "mean_basin_volumes_Å3": {"Ti": 13.2, "Ir": 29.7, "Sn": 27.5}}, "ground_state": {"method": "r²SCAN", "program": "our DFT code", "energy_above_hull_meV_per_atom": 87, "magnetic_order": "antiferromagnetic"}, "notes_on_the_results": {"notes": ["The remaining notes are on the crystal's structure and ground state.", "Another structure of this formula, one from OQMD in space group Pm-3, lies 51 meV per atom below the crystal."]}, "run_times": {"this_property": ["Our DFT code, r²SCAN single point with Bader charges (16 atoms, 336 k-points, spin-polarised): 2.4 min on 16 vCPUs (Intel Xeon)."]}}